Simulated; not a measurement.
{"formula": "Y2Pt4CuSi3", "space_group": "P-4m2", "property": "optical response and colour of a metal", "method": {"name": "r²SCAN", "program": "dft", "known_error": "In our tests on 21 metals, its reflectance near 633 nm missed the measured one by 4 percentage points in the median, but by 19 to 28 in copper, TiN and AuAl₂, and in an earlier test by 38 in VN."}, "notes": ["The spectrum is that of independent particles, without local fields or spin–orbit coupling. The free electrons' damping isn't calculated, but taken as 0.1 eV. The transitions between bands are smeared by 0.1 eV, and their lifetimes, which would smooth peaks and dips, are left out.", "A reflectance is a flat surface's at normal incidence, and the colour is that of its mirror reflection in daylight. They and ε are means over polarisations. The film is free-standing and has that mean ε, and the sunlight is AM1.5G. The sphere is far smaller than the wavelength, and a value for a range is a mean over photon energy.", "The lowest plasmon is taken as the first energy at which ε₁ rises through zero with an ε₂ under 2, or under 5 if that zero is sharp. The strongest peak of energy loss can lie far higher. Over 8 eV ε₁ often grazes zero, so the plasmon can be many eV wide, and another zero could have counted. Its energy hasn't been tested against measurement."], "values": {"unscreened_plasma_energy_of_free_electrons_eV": 4.38, "least_unscreened_plasma_energy_over_polarisations_eV": 2.96, "polarisation_of_plasmon_and_onset": "across c", "lowest_plasmon_eV": 17.83, "interband_onset_eV": null, "reflectance_percent": {"450 nm": 39, "550 nm": 48, "633 nm": 51, "650 nm": 51}, "permittivity_at_633_nm": {"ε1": -1.2, "ε2": 15}, "interband_ε2": {"0.5 eV": 50, "0.75 eV": 49, "1 eV": 32, "1.25 eV": 21, "1.5 eV": 18, "2 eV": 15, "3 eV": 9.4, "5 eV": 8.0}, "plasmonic_quality_−ε1/ε2_at_633_nm": 0.08, "colour_CIELAB": {"L*": 75, "a*": -1, "b*": 10, "C*": 10}, "sunlight_absorbed_by_an_opaque_piece_percent": 43, "daylight_through_a_10_nm_film_percent": 33, "width_of_hyperbolic_range_eV": 0.0, "absorption_of_a_small_sphere_in_water_um2_per_um3": {"400 to 700 nm": 21, "700 to 1350 nm": 6.9}, "mean_interband_ε2_from_800_to_2500_nm": 33}, "structure": {"cell": {"a": 4.175, "c": 9.857}, "sites": [["Y", "2g", 0, 0.5, 0.2587], ["Pt", "1a", 0, 0, 0], ["Pt", "1b", 0.5, 0.5, 0], ["Pt", "2g", 0, 0.5, 0.6324], ["Cu", "1c", 0.5, 0.5, 0.5], ["Si", "1d", 0, 0, 0.5], ["Si", "2g", 0, 0.5, 0.8678]], "relaxed_in": "r²SCAN", "starting_structure": "a calculated one from the Alexandria database"}, "ground_state": {"method": "r²SCAN", "program": "dft", "energy_above_hull_meV_per_atom": 8, "magnetic_order": "none"}, "notes_on_the_results": {"notes": ["The free electrons' plasma energy is 4.38 eV (4.9 across c and 3.0 along c). The plasmon is given for light polarised across c, where the crystal conducts best. That polarisation's ε₁ first rises through zero at 2.68 eV, but with an ε₂ of 9.1 that is too damped to count as a plasmon. The lowest zero that is sharp, or has little loss, is the plasmon at 17.83 eV.", "For light polarised across c, the ε₂ of the transitions between bands is already over 1 at 0.3 eV, the lowest energy that is looked at, so no onset is given. A clear window, in which it stays under 1 just above the plasmon, is looked for only where the plasmon lies under 5 eV.", "At 633 nm, by axis, ε is −2.5 + 14i across c and 1.3 + 18i along c.", "The absorption of a small sphere of it in water has no strong, clear peak between 0.5 and 5 eV, but rises to 55 μm² per μm³ by 5 eV. The sphere's plasmon needs ε₁ near −3.5 and a small ε₂.", "From 5.33 eV to 7.45 eV, ε₁ is negative for one polarisation and positive for another, and that is the widest of several such stretches. But to count as hyperbolic it has to be larger in size than ε₂ in both, and no such range is 0.05 eV wide. Within that stretch it comes nearest at 6.44 eV, where ε is 0.52 + 6.1i across c and −0.55 + 6.1i along c."]}, "run_times": {"this_property": ["r²SCAN single point with independent-particle optics (10 atoms, 384 k-points, 192-point k-mesh for the optics, 149 bands, k·p interpolation between the k-points): 1.8 min on 4 vCPUs (AMD EPYC)."]}}